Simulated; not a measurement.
{"formula": "Zn2MnN3", "space_group": "Cmc2_1", "property": "Bader charges", "method": {"name": "r²SCAN, with Bader's analysis of the density", "program": "our DFT code", "known_error": "In our tests on over 100 crystals, our DFT code's and VASP's mean charges of an element differed by 0.01 e in the median, and by about 0.3 e at most, in perchlorates, where our DFT code's match a calculation with all the electrons."}, "notes": ["A Bader charge is not an oxidation state: in a salt it's usually smaller, and in an alloy it also counts how the atoms share the space.", "Our own script averages the atoms' charges, and gives any maximum of the density on a bond between two like atoms of a non-metal or metalloid to those atoms.", "The remaining notes are on the crystal's structure and ground state.", "r²SCAN can choose the wrong magnetic order, or give one to a crystal that really has none."], "caution": "The crystal's structure or ground state is in some doubt; see the notes after the results.", "values": {"mean_charges_e": {"Zn": 1.16, "Mn": 1.64, "N": -1.32}, "mean_basin_volumes_Å3": {"Zn": 10.4, "Mn": 8.1, "N": 12.8}}, "structure": {"cell": {"a": 9.449, "b": 5.494, "c": 5.17}, "sites": [["Zn", "8b", 0.1647, 0.1677, 0], ["Mn", "4a", 0, 0.3343, 0.4875], ["N", "4a", 0, 0.3613, 0.8431], ["N", "8b", 0.1522, 0.1814, 0.3894]], "relaxed_in": "r²SCAN", "starting_structure": "a calculated one from the Alexandria database"}, "ground_state": {"method": "r²SCAN", "program": "our DFT code", "energy_above_hull_meV_per_atom": 40, "magnetic_order": "antiferromagnetic"}, "notes_on_the_results": {"notes": ["The remaining notes are on the crystal's structure and ground state.", "Without a U, the gap in r²SCAN of a compound with moments on an open d shell can be several times too narrow."]}, "run_times": {"this_property": ["Our DFT code, r²SCAN single point with Bader charges (24 atoms, 336 k-points, spin-polarised): 83 s on 16 vCPUs (AMD EPYC)."]}}